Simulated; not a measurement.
{"formula": "PbWO4", "space_group": "I4_1/a", "property": "relaxed structure and ground state", "method": {"name": "rev-vdW-DF2", "program": "VASP 6.6.1", "in_general": "The crystal is relaxed with density functional theory in VASP, a plane-wave PAW code, using rev-vdW-DF2, a nonlocal van der Waals functional, with spin. DFT starts from a learned potential's guess (PET-MAD or PET-OMat) where that lies near the starting structure, and from the starting structure too where the guess goes far. A few collinear magnetic orders are tried wherever a moment survives, and the relaxation keeps the starting symmetry unless such an order lowers it. All this is at 0 K, for perfectly ordered crystals, without zero-point energy, spin–orbit coupling or a Hubbard U. VASP gives the energies, forces and stresses, and our own optimiser moves the atoms and the cell, with the stress corrected for the finite cutoff.", "caveats": ["Spin–orbit coupling, which is left out, may narrow this gap. In our tests on 186 insulators with lead, pooled over methods from PBE and r²SCAN to hybrids and G₀W₀, it took 0.3 eV off the gap in the median, and up to 1.4."]}, "values": {"volume_Å3_per_atom": 15.19, "density_g_per_cm3": 8.29, "formation_energy_eV_per_atom": -2.046, "band_gap_eV": 3.25, "least_direct_gap_eV": 3.36, "magnetic_order": "none"}, "structure": {"origin_choice": 2, "cell": {"a": 5.492, "c": 12.086}, "sites": [["Pb", "4a", 0, 0.25, 0.125], ["W", "4b", 0, 0.25, 0.625], ["O", "16f", 0.1424, 0.0172, 0.7075]], "relaxed_in": "rev-vdW-DF2", "starting_structure": "a measured one from the Crystallography Open Database", "before_relaxation": {"space_group": "I4_1/a", "origin_choice": 2, "cell": {"a": 5.432, "c": 12.048}, "sites": [["Pb", "4a", 0, 0.25, 0.125], ["W", "4b", 0, 0.25, 0.625], ["O", "16f", 0.1416, 0.0158, 0.7092]]}}, "measured": ["Measured at 290 K: a = 5.432 Å and c = 12.048 Å (Chipaux et al., Journal of Alloys and Compounds, 2001; COD 9009813). The relaxed volume is 2.5% larger. In the measured cell, the relaxed fractional coordinates put every atom within 0.03 Å of its measured place."], "notes_on_the_results": {"notes": ["Relaxed PbWO₄: space group I4_1/a, 12 atoms in the primitive cell, 15.19 Å³ per atom, 8.29 g/cm³", "Neighbours: Pb has 8 O (4 at 2.62 and 4 at 2.65 Å) [PbO₈ triangular dodecahedron]. W has 4 O at 1.80 Å [WO₄ tetrahedron]. O has 1 W at 1.80 Å and 2 Pb at 2.62 and 2.65 Å. The shortest Pb–W distance is 3.88 Å.", "Formation energy: −2.046 eV per atom, from fcc Pb (space group Fm-3m), bcc W (space group Im-3m) and O₂ molecules.", "Magnetism: no moments survive from a start with parallel spins.", "Band gap (rev-vdW-DF2): 3.25 eV, indirect, from a point near k = (0.33, 0.39, 0) to a point near k = (0.48, 0.02, 0). The least direct gap is 3.36 eV, at a point near k = (0.46, 0.01, 0). Spin–orbit coupling, which is left out, may narrow this gap. In our tests on 186 insulators with lead, pooled over methods from PBE and r²SCAN to hybrids and G₀W₀, it took 0.3 eV off the gap in the median, and up to 1.4. Here k is in the reciprocal axes of the conventional cell."]}, "run_times": {"this_calculation": ["VASP, rev-vdW-DF2 single point (12 atoms, 32 k-points, spin-polarised, light settings): 66 s on 16 vCPUs (AMD EPYC).", "The learned potential PET-OMat, finite-difference Hessian to precondition DFT's relaxation, 2 runs (12 atoms): 10 to 11 s each on 4 vCPUs (AMD EPYC).", "VASP, rev-vdW-DF2 relaxation, 2 runs (12 atoms): 1.9 min (32 k-points, 4 steps) and 4.3 min (128 k-points, 3 steps) on 16 vCPUs (AMD EPYC).", "VASP, rev-vdW-DF2 single point with band energies (12 atoms, 75 k-points, bands at 86 k-points): 2.6 min on 16 vCPUs (AMD EPYC).", "Together these used 2.6 vCPU-hours."]}}